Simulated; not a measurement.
{"title": "H* + H* → H₂(g), at the two atoms of one dimer (Ge–H and Sn–H) on Ge(001)-2×1", "sort": "recombinative desorption", "process": "epitaxy on Ge from the vapour, or its doping, pretreatment or contamination", "equation": "H* + H* → H₂(g)", "surface": "Ge(001)-2×1: rows of dimers, eight to a cell. It is clean but for the reacting site. The site is the two atoms of one dimer (Ge and Sn), which each bear H. In the equation, * marks a group on the surface.", "series": [{"series": "recombinative desorption, as the site's atoms change (reaction: H* + H* → H₂(g); crystal: Ge; face: (001)-2×1; cover of the other sites: none; site: the two atoms of one dimer)", "what_changes": "the site's atoms", "here": "at the two atoms of one dimer (Ge–H and Sn–H)"}, {"series": "recombinative desorption, as the reaction changes (crystal: Ge; face: (001)-2×1; cover of the other sites: none; site: the two atoms of one dimer; site's atoms: Ge and Sn)", "what_changes": "the reaction", "here": "H* + H* → H₂(g), at the two atoms of one dimer (Ge–H and Sn–H)"}, {"series": "recombinative desorption, as the face changes (reaction: H* + H* → H₂(g); crystal: Ge; cover of the other sites: none; site's atoms: Ge and Sn)", "what_changes": "the face", "here": "(001)-2×1, at the two atoms of one dimer (Ge–H and Sn–H)"}, {"series": "recombinative desorption, as the cover of the other sites changes (reaction: H* + H* → H₂(g); crystal: Ge; face: (001)-2×1; at the two atoms of one dimer (Ge–H and Sn–H))", "what_changes": "the cover of the other sites", "here": "none"}, {"series": "recombinative desorption, as the site changes (reaction: H* + H* → H₂(g); crystal: Ge; face: (001)-2×1; cover of the other sites: none; site's atoms: Ge and Sn)", "what_changes": "the site", "here": "at the two atoms of one dimer (Ge–H and Sn–H)"}], "method": {"slab": "The slab has 7 atomic layers, and was built at the bulk's r²SCAN+rVV10 lattice constants. Its lowest two layers are held, as is the underside's ending of H. The top's reconstruction and cover were chosen, and weren't tested against others. For this record DFT relaxed all but the 64 held atoms of the slab's 146 (SnGe₁₁₁H₃₄), in a periodic cell of 16.00 by 16.00 Å at 90° (2.56 nm²) that is 25 Å high.", "dft": "Plane-wave PAW DFT in our DFT code, with a cutoff of 510 eV (around which the plane waves fade out), the single k-point (0.25, 0.25), Gaussian smearing of 0.02 eV and a dipole correction. Each gas is one molecule in a box, at the same cutoff. Structures were converged on r²SCAN+rVV10's own forces, to 0.03 eV/Å unless a doubt says otherwise, by our optimiser, in which a learned potential only chooses the next point. Each energy is then a single point with a search for lower electronic states, magnetic ones included. The values in HSE06-D3(BJ), rev-vdW-DF2 and RPBE are such single points on r²SCAN+rVV10's structures, and not those methods' own minima or saddles. RPBE has no dispersion term, so can put a state that dispersion binds, as it does a large adsorbed molecule, far too high.", "search": "Paths were searched with the potential PET-MAD (PET-MAD-S 1.6, learned from r²SCAN without spin), with D3(BJ) added. From 3 choices of reacting atoms it relaxed 189 poses with the bonds half made, tried to climb from 2 of them to saddles, and drove the bonds from 20 other starts, and found 22 paths, repeats included. One of the lowest paths was then tried in DFT. Each saddle has a negative curvature in DFT, and was followed down on both sides. A lower path, or another reaction altogether, may exist.", "zero_point_terms": "They are harmonic, from the vibrations of 8 atoms at and around the reacting bonds, with all the others held. Each is for r²SCAN+rVV10's own states, and needn't suit a method whose value is between others.", "warnings": "The optimiser's points go through the program's interface for dynamics, which can warn of a trajectory's energy whenever the search jumps to an unrelated structure. A real change of electronic state at a given structure shows against its single point, and is then listed as a doubt."}, "known_errors": ["This sort of step missed our check against measurements. Against 6 measured barriers to the desorption of H₂ from Si, Ge and diamond, and of HCl and HBr from Ge, with zero-point terms added and the lowest of our mechanisms for each, r²SCAN+rVV10 was off by 0.33 eV on average (15% of their mean size), and too high in 4. On the same structures the error was 0.34 eV (15%) in HSE06-D3(BJ), 0.43 eV (19%) in rev-vdW-DF2, 0.49 eV (21%) in RPBE. Of 8 differences over 0.3 eV between those cases, r²SCAN+rVV10 had the right sign in 8, and was off by 0.63 eV (39%) on average. Most of the references rest on desorption peaks with an assumed prefactor, and are uncertain by about 15%. The largest misses, on diamond, are each for one mechanism. ", "In 94 random steps of this kind, a second search with two to four times the tries found a path more than 0.1 eV lower, or one with no barrier, in 6, where barriers averaged 1.0 eV. Six slower ones hadn't ended, and neither search can find a mechanism that wasn't among its routes.", "On our structures, mostly of non-metals, VASP's single points repeated 133 of r²SCAN+rVV10's barriers to 0.008 eV on average (1% of their mean size), and 159 reaction energies to 0.012 eV (1%). A finer k-mesh moved such values by under 0.01 eV on average (under 1%), and by 0.17 eV at most.", "Energies are electronic ones, extrapolated to no smearing, with no zero-point, thermal or entropy terms and no spin–orbit coupling. They hold for this slab and coverage, and the slab's size wasn't varied for this case."], "doubts": ["Some of these results are doubtful; see the notes after them."], "reacting_bonds": {"site_and_mechanism": "the two groups join and leave", "bonds_to_form": ["H145–H146"], "bonds_to_break": ["Ge11–H145", "Sn12–H146"], "pairs_that_the_search_drew_together": ["Sn12–H145"]}, "outcome": "One saddle was found on the path.", "values": [{"quantity": "barrier", "definition": "The energy of the saddle less that of the surface before the step. The path itself starts 0.34 eV above the latter, and no barrier between those two was calculated.", "eV": {"r²SCAN+rVV10": 1.55, "HSE06-D3(BJ)": 1.57, "rev-vdW-DF2": 1.29, "RPBE": 1.32}, "agreement": "The slab's 3 methods with dispersion span 0.28 eV, or 18% of r²SCAN+rVV10's value.", "zero_point_term_to_add_eV": {"r²SCAN+rVV10": -0.08}}, {"quantity": "reverse barrier", "definition": "The energy of the saddle less that of the path's end.", "eV": {"r²SCAN+rVV10": 0.76, "HSE06-D3(BJ)": 0.84, "rev-vdW-DF2": 0.89, "RPBE": 0.98}, "agreement": "The slab's 3 methods with dispersion span 0.13 eV, or 17% of r²SCAN+rVV10's value.", "zero_point_term_to_add_eV": {"r²SCAN+rVV10": -0.02}}, {"quantity": "reaction energy", "definition": "The energy of the products apart less that of the surface before the step. It's negative where the step releases energy. The surface after is the lowest of 3 relaxed forms.", "eV": {"r²SCAN+rVV10": 0.86, "HSE06-D3(BJ)": 0.84, "rev-vdW-DF2": 0.46, "RPBE": 0.32}, "agreement": "The slab's 3 methods with dispersion agree on the sign, and span 0.40 eV, or 47% of r²SCAN+rVV10's value. RPBE, without dispersion, has the same sign as r²SCAN+rVV10.", "zero_point_term_to_add_eV": {"r²SCAN+rVV10": -0.11}}, {"quantity": "reaction energy before anything leaves", "definition": "The energy of the path's end less that of the surface before the step.", "eV": {"r²SCAN+rVV10": 0.79, "HSE06-D3(BJ)": 0.74, "rev-vdW-DF2": 0.39, "RPBE": 0.34}, "agreement": "The slab's 3 methods with dispersion agree on the sign, and span 0.40 eV, or 51% of r²SCAN+rVV10's value. RPBE, without dispersion, has the same sign as r²SCAN+rVV10.", "zero_point_term_to_add_eV": {"r²SCAN+rVV10": -0.06}}, {"quantity": "desorption energy of what leaves", "definition": "The energy of the products apart less that of the path's end. It includes the surface's relaxation afterwards, and no barrier to it was searched for.", "eV": {"r²SCAN+rVV10": 0.07, "HSE06-D3(BJ)": 0.1, "rev-vdW-DF2": 0.07, "RPBE": -0.02}, "agreement": "The slab's 3 methods with dispersion agree on the sign, and span 0.03 eV.", "zero_point_term_to_add_eV": {"r²SCAN+rVV10": -0.04}}], "rate_constants": {"about": "log₁₀ of rates in s⁻¹ over one saddle at one site, by harmonic transition-state theory. Each takes its method's energies, and r²SCAN+rVV10's quantum vibrations of the atoms that the zero-point terms cover, with those under 50 cm⁻¹ raised to that. The spread is that of the methods with dispersion. It isn't the whole error, since tunnelling, other paths, anharmonic motion and the other atoms' entropy are left out. None is given where a barrier is too low for the theory, or from a molecule that the method binds by under 3kT. They haven't been checked against measurements, and aren't rates of growth or etching.", "tables": [{"of": "From the surface before the step over the saddle.", "rates": [{"celsius": 300, "log10_per_second": {"r²SCAN+rVV10": 0.3, "HSE06-D3(BJ)": 0.2, "rev-vdW-DF2": 2.7, "RPBE": 2.4}, "spread_in_decades": 2.5}, {"celsius": 400, "log10_per_second": {"r²SCAN+rVV10": 2.3, "HSE06-D3(BJ)": 2.2, "rev-vdW-DF2": 4.3, "RPBE": 4.1}, "spread_in_decades": 2.1}, {"celsius": 500, "log10_per_second": {"r²SCAN+rVV10": 3.8, "HSE06-D3(BJ)": 3.6, "rev-vdW-DF2": 5.5, "RPBE": 5.3}, "spread_in_decades": 1.9}]}]}, "states": {"about": "All of these are r²SCAN+rVV10's, unless a key names another method. An atom's number is its place in the cell, and a bonded neighbour is any atom within about 1.3 times the sum of the covalent radii, which at a saddle can be a mere contact. Energies count from the surface before the step, with any arriving gas far away. An imaginary wavenumber is from DFT's curvature along a direction that the optimiser's model gave, so its size is a lower limit. Stiff vibrations are the harmonic ones above 1300 cm⁻¹, of the atoms around the reacting bonds alone. Bader's charges are left out where their basins were doubtful, and on a slab with covalent bonds between like atoms, where their signs can mislead. Löwdin's are on another scale, and are too positive by the electrons that their orbitals miss, as their mean shows. A slab's gap and edges are those of the whole thin slab at its k-points, surface states and underside included, so they aren't the material's own. Those points omit Γ, so they can overstate even the slab's gap, and serve only to compare states. Where a molecule has no bound empty level, its LUMO is a state of its box. The dipole is the whole cell's, and is positive where its positive end is on top.", "in_order": [{"state": "the surface before the step", "is": "a minimum", "energy_eV": 0.0, "lengths_Å": {"H145–H146": 3.99, "Ge11–H145": 1.54, "Sn12–H146": 1.72, "Sn12–H145": 3.48}, "stiff_vibrations_per_cm": [1853, 2046], "bonded_neighbours_Å": {"Ge11": "H145 1.54, Ge23 2.46, Ge27 2.46, Sn12 2.66", "Sn12": "H146 1.72, Ge24 2.63, Ge28 2.63, Ge11 2.66", "H145": "Ge11 1.54", "H146": "Sn12 1.72"}, "loewdin_charges_e": {"Ge11": 0.02, "Sn12": 0.36, "H145": -0.01, "H146": -0.07, "mean of all atoms": 0.03}, "gap_eV": {"r²SCAN+rVV10": 0.75, "HSE06-D3(BJ)": 1.1}, "band_edges_from_the_vacuum_eV": {"r²SCAN+rVV10": {"highest_filled": -5.12, "lowest_empty": -4.37}, "HSE06-D3(BJ)": {"highest_filled": -5.22, "lowest_empty": -4.12}}, "dipole_e_Å": -0.07}, {"state": "the path's start", "is": "a minimum", "energy_eV": 0.34, "lengths_Å": {"H145–H146": 2.41, "Ge11–H145": 1.54, "Sn12–H146": 2.01, "Sn12–H145": 4.33}, "other_bonds_since_the_reactants": "Ge11–H146 formed, and Ge11–Sn12 parted"}, {"state": "the saddle", "is": "a saddle", "energy_eV": 1.55, "lengths_Å": {"H145–H146": 1.13, "Ge11–H145": 1.67, "Sn12–H146": 2.31, "Sn12–H145": 3.41}, "angles_deg": {"Ge11–H145–H146": 71, "Sn12–H146–H145": 163}, "imaginary_wavenumber_per_cm": 1156, "stiff_vibrations_per_cm": [1491, 1663], "bonded_neighbours_Å": {"Ge11": "H145 1.67, H146 1.70, Ge27 2.46, Ge23 2.46, Sn12 2.96", "Sn12": "Ge28 2.73, Ge24 2.73, Ge11 2.96", "H145": "Ge11 1.67", "H146": "Ge11 1.70"}, "loewdin_charges_e": {"Ge11": 0.05, "Sn12": 0.1, "H145": 0.05, "H146": 0.12, "mean of all atoms": 0.03}, "gap_eV": {"r²SCAN+rVV10": 0.78, "HSE06-D3(BJ)": 1.13}, "dipole_e_Å": -0.02}, {"state": "the path's end", "is": "a minimum", "energy_eV": 0.79, "lengths_Å": {"H145–H146": 0.75, "Ge11–H145": 2.93, "Sn12–H146": 4.07, "Sn12–H145": 4.53}, "stiff_vibrations_per_cm": [4356], "bonded_neighbours_Å": {"Ge11": "Ge23 2.43, Ge27 2.43, Sn12 2.75", "Sn12": "Ge24 2.73, Ge28 2.73, Ge11 2.75", "H145": "H146 0.75", "H146": "H145 0.75"}, "loewdin_charges_e": {"Ge11": 0.15, "Sn12": 0.09, "H145": 0.04, "H146": 0.05, "mean of all atoms": 0.03}, "gap_eV": {"r²SCAN+rVV10": 0.74, "HSE06-D3(BJ)": 1.09}, "dipole_e_Å": -0.04}, {"state": "the surface after the step", "is": "a minimum", "bonded_neighbours_Å": {"Ge11": "Ge27 2.43, Ge23 2.43, Sn12 2.75", "Sn12": "Ge24 2.72, Ge28 2.72, Ge11 2.75"}, "loewdin_charges_e": {"Ge11": 0.14, "Sn12": 0.09, "mean of all atoms": 0.03}, "gap_eV": {"r²SCAN+rVV10": 0.74, "HSE06-D3(BJ)": 1.08}, "band_edges_from_the_vacuum_eV": {"r²SCAN+rVV10": {"highest_filled": -5.12, "lowest_empty": -4.38}, "HSE06-D3(BJ)": {"highest_filled": -5.21, "lowest_empty": -4.13}}, "dipole_e_Å": -0.07}, {"state": "the leaving gas", "is": "a molecule of H₂", "lengths_Å": {"H145–H146": 0.74}, "stiff_vibrations_per_cm": [4427], "bonded_neighbours_Å": {"H145": "H146 0.74", "H146": "H145 0.74"}, "loewdin_charges_e": {"H145": 0.04, "H146": 0.04, "mean of all atoms": 0.04}, "homo_lumo_gap_eV": {"r²SCAN+rVV10": 10.91, "HSE06-D3(BJ)": 11.49}}]}, "structures": {"about": "Positions in Å of the reacting groups and the atoms that hold them, with the vacuum along +z. The slab is periodic in its plane, so two bonded atoms may be printed a cell apart. The minima and saddles are r²SCAN+rVV10's.", "the path's start": "Ge11 8.19 8.00 15.29; Sn12 11.74 8.00 15.99; Ge23 8.08 5.86 14.10; Ge24 11.92 6.06 14.10; Ge27 8.08 10.14 14.10; Ge28 11.92 9.94 14.10; H145 7.46 8.00 16.65; H146 9.74 8.00 15.87", "the saddle": "Ge11 8.57 8.00 15.03; Sn12 11.38 8.00 15.97; Ge23 8.10 5.78 14.09; Ge24 11.88 6.07 14.12; Ge27 8.10 10.22 14.09; Ge28 11.88 9.93 14.12; H145 8.03 8.00 16.62; H146 9.17 8.00 16.62", "the path's end": "Ge11 8.87 8.00 14.98; Sn12 11.43 8.00 16.00; Ge23 8.07 5.87 14.12; Ge24 11.93 6.08 14.13; Ge27 8.06 10.13 14.12; Ge28 11.93 9.92 14.13; H145 7.09 7.98 17.31; H146 7.73 7.98 17.70"}, "notes_on_the_results": {"doubts": ["As relaxed, the path's start differs from the surface as it was built and described: it has gained 1 Ge–H bond and has lost 1 Ge–Sn bond."]}, "run_times": ["relaxations with the learned potential PET-MAD and D3(BJ) (146 atoms): 28 s on 8 vCPUs (Intel Xeon).", "r²SCAN+rVV10 relaxation in our DFT code, with the learned potential PET-MAD choosing the steps, 6 runs (144 to 146 atoms): 74 to 210 s each on 16 vCPUs (AMD EPYC).", "r²SCAN+rVV10 single point in our DFT code, with a search for lower electronic states, 10 runs (144 to 146 atoms): 211 to 3,362 s each on 16 vCPUs (AMD EPYC, Intel Xeon).", "search for the step's paths with the learned potential PET-MAD and D3(BJ) (146 atoms): 1,536 s on 16 vCPUs (AMD EPYC).", "r²SCAN+rVV10 search for saddles and their ends in our DFT code, with the learned potential PET-MAD choosing the steps (146 atoms): 1,654 s on 16 vCPUs (Intel Xeon).", "r²SCAN+rVV10 relaxation of a molecule in our DFT code, with the learned potential PET-MAD choosing the steps (2 atoms): 32 s on 8 vCPUs (Intel Xeon).", "r²SCAN+rVV10 single point of a molecule in our DFT code, with a search for lower electronic states (2 atoms): 30 s on 8 vCPUs (Intel Xeon).", "rev-vdW-DF2 single point of a molecule in our DFT code, with a search for lower electronic states (2 atoms): 50 s on 8 vCPUs (Intel Xeon).", "RPBE single point of a molecule in our DFT code, with a search for lower electronic states (2 atoms): 166 s on 8 vCPUs (Intel Xeon).", "HSE06-D3(BJ) single point of a molecule in our DFT code, with a search for lower electronic states (2 atoms): 47 s on 8 vCPUs (Intel Xeon).", "rev-vdW-DF2 single point in our DFT code, with a search for lower electronic states (146 atoms): 293 s on 16 vCPUs (AMD EPYC).", "RPBE single point in our DFT code, with a search for lower electronic states (146 atoms): 199 s on 16 vCPUs (AMD EPYC).", "a run of our DFT code that needed more memory, 2 runs (144 to 146 atoms): 780 to 1,158 s each on 16 vCPUs (AMD EPYC 9755, Intel Xeon).", "HSE06-D3(BJ) single point in our DFT code, with a search for lower electronic states (146 atoms): 2,231 s on 32 vCPUs (AMD EPYC 9755).", "rev-vdW-DF2 single points on 3 structures in our DFT code, with a search for lower electronic states (146 atoms): 455 s on 16 vCPUs (AMD EPYC).", "RPBE single points on 3 structures in our DFT code, with a search for lower electronic states (146 atoms): 1,021 s on 16 vCPUs (Intel Xeon).", "HSE06-D3(BJ) single points on 3 structures in our DFT code, with a search for lower electronic states (146 atoms): 3,229 s on 32 vCPUs (Intel Xeon).", "r²SCAN+rVV10 force constants by finite differences in our DFT code, 4 runs (144 to 146 atoms): 1,353 to 3,144 s each on 16 vCPUs (AMD EPYC, AMD EPYC 9755, Intel Xeon).", "r²SCAN+rVV10 force constants by finite differences in our DFT code (2 atoms): 64 s on 8 vCPUs (Intel Xeon)."]}